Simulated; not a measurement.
{"formula": "MgScSe2", "space_group": "R-3m", "property": "Bader charges", "method": {"name": "r²SCAN, with Bader's analysis of the density", "program": "our DFT code", "known_error": "In our tests on over 100 crystals, our DFT code's and VASP's mean charges of an element differed by 0.01 e in the median, and by about 0.3 e at most, in perchlorates, where our DFT code's match a calculation with all the electrons."}, "notes": ["A Bader charge is not an oxidation state: in a salt it's usually smaller, and in an alloy it also counts how the atoms share the space.", "Our own script averages the atoms' charges, and gives any maximum of the density on a bond between two like atoms of a non-metal or metalloid to those atoms.", "Electrons between the atoms, as in an electride, count as an atom's unless the density has a maximum there."], "structure": {"cell": {"a": 3.809, "c": 19.557}, "sites": [["Mg", "3a", 0, 0, 0], ["Sc", "3b", 0, 0, 0.5], ["Se", "6c", 0, 0, 0.252]], "relaxed_in": "r²SCAN", "starting_structure": "a calculated one from the Alexandria database"}, "values": {"mean_charges_e": {"Mg": 1.69, "Sc": 1.58, "Se": -1.63}, "mean_basin_volumes_Å3": {"Mg": 6.0, "Sc": 11.9, "Se": 32.0}}, "ground_state": {"method": "r²SCAN", "program": "our DFT code", "energy_above_hull_meV_per_atom": 95, "magnetic_order": "none"}, "run_times": {"this_property": ["Our DFT code, r²SCAN single point with Bader charges (4 atoms, 2,916 k-points): 44 s on 4 vCPUs (Intel Xeon)."]}}